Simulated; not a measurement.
{"material": "amorphous SiO₂/largely crystalline HfO₂ with an oxide layer of 75% Zr and 25% Nd", "family": "dipole layers between amorphous silica and largely crystalline hafnia", "design": {"dopant": "Zr", "codopant": "Nd", "share": 25}, "added_cations_1e14_per_cm2": {"Nd": 1.81, "Zr": 5.44}, "method": "Learned potentials made this structure. NEP89 quenched the two films, and PET-MAD relaxed them, and then, with every mass set to 25 u, melted the middle of the stack at 5000 K, held it at 3200 K for 4.5 ps, cooled it to 1400 K in 9 ps and then to 100 K, and relaxed it. r²SCAN in our DFT code at 500 eV (PAW, Γ point, dipole correction) then relaxed it for up to 12 steps, towards 0.12 eV/Å. Atoms tagged 0 stayed where the potentials put them, and those tagged 2 moved as one body. The undoped stacks' and crystalline oxides' values were calculated beforehand in our DFT code, with the same PAW files. A threshold shift is the vacuum step of a blank, which is the same stack with a layer of HfO₂, less this stack's. The learned potential is poor for open 4f shells, so it melted La in place of Nd, and only the DFT relaxation tells the two apart. There Nd is trivalent, with its 4f electrons held in the core, so their levels are left out of the gap.", "check_against_measurements": "This method missed its check: for six elements, differences between mean shifts were 0.32 V off, where 0.25 was allowed and predicting no change gives 0.44. That supports a large change's direction, and not its size. The other quantities are unchecked. No measured shift was compared for Nd. No measured shift was compared for Zr.", "limits": "There is no silicon channel, gate metal or fixed charge, and the layer was put at the interface by hand. The potentials have no explicit long-range electrostatics. PET-MAD's energies favour large dipoles more than r²SCAN's do, so it probably exaggerates differences between layers. The slab's free faces can set its gap. The melt's height is fixed by an assumed volume for each oxide, which the added thickness mostly repeats.", "note": "This is one small glass. Its step scatters from glass to glass by 0.6 to 1.2 V, depending on the layer, so only the mean of many is a prediction. A state's shares are as our DFT code divides it among the atoms, and another division would give other shares.", "caution": "Some of these results are doubtful; see the notes after them.", "zero_of_the_shifts": "The blank only adds HfO₂ to HfO₂, which should shift nothing, yet its vacuum step lies 0.26 ± 0.05 V from that of the stack with no layer, for an unknown cause. So the zero of these shifts is unsure by about that much, and those from the blank were mostly more negative than the measured ones. This layer's mean shift is negative from the blank and positive from the stack with no layer, so the calculation doesn't show which way it moves a threshold.", "threshold_shift_of_all_cells_V": {"mean": -0.208, "standard_error": 0.073, "cells": 128, "mean_from_the_stack_with_no_layer": 0.056}, "r2SCAN": {"vacuum_step_hafnia_less_silica_eV": -3.282, "slab_gap_eV": 2.812, "highest_filled_state_shares": {"O": 0.96, "Si": 0.04, "Hf": 0.01, "Zr": 0.0, "Nd": 0.0}, "lowest_empty_state_shares": {"O": 0.42, "Si": 0.0, "Hf": 0.57, "Zr": 0.0, "Nd": 0.0}, "threshold_shift_V": 1.712, "largest_force_left_eV_per_angstrom": 0.245, "dopants": {"Nd": {"effective_coordination_number": 4.91, "oxygen_bond_angstrom": 2.356, "share_of_its_oxygens_on_Si": 0.09, "share_of_its_oxygens_on_Hf": 0.55}, "Zr": {"effective_coordination_number": 4.96, "oxygen_bond_angstrom": 2.052, "share_of_its_oxygens_on_Si": 0.28, "share_of_its_oxygens_on_Hf": 0.64}}, "Si_O_Si_bridges": 41, "oxygens_on_one_Si": 14, "O_O_bonds": 0}, "structure_from_the_learned_potentials": {"cell_angstrom": [10.5, 10.5, 29.0], "elements": "O Si Si O O Si Si O O Si O O O O O O Si Si O O O O O Si O O O O O Si O O Si Si Si O O O O O Si O Si O O Si O Si O O O O O O Si Si Si O Si O Si O O O O O Si Si Si O O O O O O O Hf O O Hf Hf O Hf O Hf O O Hf O O O Hf O O Hf O Hf O O Hf O O O O Hf O O O Hf Hf O O O Hf O Hf O Hf O O O Hf O Hf O Hf O O O Hf O O Hf O O Hf O Hf O O O Hf O O O O O Zr Zr O Nd Nd O O Zr Zr O Zr O O O O O Zr O O O", "tags": "01110110100100100000110011110000010110001101001101000110001101001101100012212112121121211212222111121122221221122221211121122112121112212211212211111111111111111111111", "positions_angstrom": [[3.617, 1.126, 7.2], [0.332, 2.384, 11.176], [10.383, 8.532, 16.13], [9.509, 2.446, 12.094], [2.63, 7.328, 5.373], [4.326, 9.594, 11.924], [3.092, 1.883, 11.364], [6.095, 4.151, 5.61], [7.816, 6.575, 10.472], [1.507, 3.139, 5.996], [9.418, 0.23, 5.827], [8.749, 4.202, 9.955], [2.141, 4.634, 5.757], [0.182, 6.115, 5.819], [6.06, 2.871, 9.955], [10.441, 2.784, 5.663], [6.279, 2.517, 5.8], [1.749, 6.162, 6.149], [7.219, 9.412, 6.678], [8.988, 1.961, 7.75], [3.917, 0.65, 12.008], [8.778, 9.585, 12.996], [2.459, 2.173, 5.099], [8.832, 9.543, 6.779], [6.623, 4.608, 11.923], [1.994, 8.2, 9.89], [0.585, 8.663, 12.072], [3.108, 8.632, 12.408], [9.32, 8.074, 6.383], [2.61, 7.685, 8.468], [4.846, 8.746, 6.14], [6.202, 2.205, 7.399], [6.778, 5.261, 6.6], [10.334, 9.31, 13.335], [9.443, 6.507, 6.755], [0.072, 1.505, 9.81], [4.426, 3.543, 17.76], [1.699, 2.822, 7.591], [9.465, 6.393, 8.386], [7.808, 2.2, 5.348], [0.779, 5.36, 11.626], [5.371, 6.754, 10.982], [3.26, 8.761, 5.916], [10.345, 6.228, 10.664], [5.09, 1.649, 5.084], [9.194, 1.832, 6.125], [2.957, 1.721, 9.751], [1.933, 7.945, 11.503], [9.324, 9.931, 8.278], [8.504, 1.383, 14.774], [3.969, 6.852, 8.782], [2.619, 8.9, 7.394], [6.53, 4.688, 8.1], [2.624, 0.83, 18.308], [6.764, 6.226, 11.638], [3.077, 2.262, 8.227], [6.088, 8.315, 7.046], [6.265, 6.781, 6.556], [9.061, 5.78, 9.813], [0.963, 3.901, 10.952], [3.602, 1.123, 5.569], [3.824, 3.204, 11.945], [8.343, 5.433, 6.256], [1.749, 6.509, 7.756], [8.069, 1.076, 10.086], [0.074, 5.326, 13.074], [5.746, 3.326, 8.477], [9.248, 0.935, 9.002], [4.994, 7.715, 9.753], [5.972, 8.356, 8.679], [3.092, 10.142, 5.066], [4.138, 3.494, 8.327], [2.691, 7.797, 18.357], [0.3, 7.856, 21.91], [0.348, 9.607, 23.865], [7.723, 0.928, 18.514], [1.714, 9.605, 22.39], [0.126, 8.216, 19.061], [9.821, 1.578, 16.905], [6.963, 2.599, 22.409], [9.183, 7.665, 20.289], [5.552, 0.854, 21.92], [0.085, 1.807, 15.099], [4.565, 5.908, 19.681], [9.555, 4.35, 23.501], [7.564, 4.121, 18.058], [8.407, 9.603, 23.93], [3.516, 4.192, 19.685], [0.216, 7.048, 16.739], [8.074, 4.348, 22.122], [9.858, 3.72, 15.168], [6.963, 6.1, 22.408], [3.15, 9.604, 23.925], [8.409, 6.103, 23.93], [1.714, 2.604, 22.388], [7.447, 2.64, 20.33], [6.208, 2.496, 18.554], [9.947, 5.811, 19.345], [9.875, 2.91, 19.414], [6.966, 9.601, 22.404], [8.438, 9.518, 20.338], [2.376, 9.61, 20.371], [5.593, 2.599, 23.881], [5.547, 4.348, 21.922], [1.713, 6.106, 22.39], [2.829, 7.856, 22.106], [7.684, 6.235, 20.346], [8.078, 7.851, 22.117], [9.553, 7.852, 23.5], [8.545, 4.419, 19.773], [4.868, 9.345, 19.895], [5.549, 7.844, 21.922], [8.408, 2.598, 23.934], [9.555, 0.852, 23.499], [5.594, 6.097, 23.881], [1.174, 6.348, 18.466], [0.298, 4.354, 21.909], [3.988, 0.607, 19.941], [6.597, 1.997, 12.735], [6.556, 4.42, 14.661], [0.35, 2.605, 23.866], [1.023, 2.279, 18.346], [8.503, 5.813, 15.808], [4.296, 4.353, 23.503], [5.592, 9.601, 23.872], [3.8, 7.677, 20.085], [2.059, 6.176, 20.326], [2.831, 0.853, 22.104], [2.042, 2.691, 20.15], [4.296, 7.852, 23.503], [1.095, 9.527, 16.513], [5.667, 9.512, 12.812], [8.963, 0.999, 20.03], [2.827, 4.357, 22.106], [0.349, 6.103, 23.867], [7.745, 2.835, 10.998], [0.302, 0.859, 21.908], [4.298, 0.852, 23.501], [4.719, 2.581, 20.072], [0.176, 0.518, 19.108], [8.08, 0.851, 22.114], [7.993, 0.49, 16.543], [3.151, 2.604, 23.917], [3.15, 6.106, 23.922], [4.71, 6.23, 15.932], [4.513, 9.13, 10.393], [1.585, 1.702, 11.971], [5.371, 3.508, 13.167], [7.2, 0.142, 13.476], [0.456, 0.116, 14.062], [6.669, 7.123, 15.149], [3.993, 1.347, 16.295], [5.098, 0.842, 18.216], [1.808, 5.336, 15.521], [10.456, 5.698, 14.97], [7.901, 3.821, 15.891], [1.732, 2.255, 16.298], [3.567, 4.73, 16.182], [4.13, 3.267, 14.864], [8.943, 9.157, 16.516], [7.036, 6.91, 13.054], [2.058, 4.511, 18.152], [10.36, 8.088, 14.521], [1.496, 9.568, 18.504], [6.605, 10.072, 15.325], [2.084, 6.336, 11.78], [6.623, 2.199, 16.516]]}, "structure_after_r2SCAN": {"cell_angstrom": [10.5, 10.5, 29.0], "elements": "O Si Si O O Si Si O O Si O O O O O O Si Si O O O O O Si O O O O O Si O O Si Si Si O O O O O Si O Si O O Si O Si O O O O O O Si Si Si O Si O Si O O O O O Si Si Si O O O O O O O Hf O O Hf Hf O Hf O Hf O O Hf O O O Hf O O Hf O Hf O O Hf O O O O Hf O O O Hf Hf O O O Hf O Hf O Hf O O O Hf O Hf O Hf O O O Hf O O Hf O O Hf O Hf O O O Hf O O O O O Zr Zr O Nd Nd O O Zr Zr O Zr O O O O O Zr O O O", "tags": "01110110100100100000110011110000010110001101001101000110001101001101100012212112121121211212222111121122221221122221211121122112121112212211212211111111111111111111111", "positions_angstrom": [[3.617, 1.126, 7.2], [0.386, 2.283, 11.14], [10.395, 8.015, 16.041], [9.56, 2.437, 12.029], [2.63, 7.328, 5.373], [4.26, 9.504, 11.921], [3.079, 1.806, 11.352], [6.095, 4.151, 5.61], [7.991, 6.461, 10.672], [1.507, 3.139, 5.996], [9.418, 0.23, 5.827], [8.772, 4.128, 9.86], [2.141, 4.634, 5.757], [0.182, 6.115, 5.819], [6.071, 2.849, 9.954], [10.441, 2.784, 5.663], [6.279, 2.517, 5.8], [1.749, 6.162, 6.149], [7.219, 9.412, 6.678], [8.988, 1.961, 7.75], [3.945, 0.579, 11.957], [8.73, 9.183, 13.021], [2.459, 2.173, 5.099], [8.832, 9.543, 6.779], [6.688, 4.448, 11.962], [1.971, 8.207, 9.866], [0.498, 8.302, 11.988], [2.992, 8.614, 12.413], [9.32, 8.074, 6.383], [2.61, 7.685, 8.468], [4.846, 8.746, 6.14], [6.202, 2.205, 7.399], [6.778, 5.261, 6.6], [10.285, 8.86, 13.293], [9.443, 6.507, 6.755], [0.115, 1.408, 9.786], [4.736, 2.904, 17.741], [1.699, 2.822, 7.591], [9.465, 6.393, 8.386], [7.808, 2.2, 5.348], [1.004, 5.18, 11.551], [5.482, 6.582, 10.865], [3.26, 8.761, 5.916], [10.475, 5.994, 10.649], [5.09, 1.649, 5.084], [9.194, 1.832, 6.125], [2.954, 1.687, 9.746], [1.94, 7.819, 11.435], [9.324, 9.931, 8.278], [8.629, 1.095, 14.724], [3.969, 6.852, 8.782], [2.619, 8.9, 7.394], [6.53, 4.688, 8.1], [2.998, 0.081, 18.081], [6.792, 6.074, 11.671], [3.077, 2.262, 8.227], [6.088, 8.315, 7.046], [6.265, 6.781, 6.556], [9.14, 5.699, 9.808], [1.142, 3.727, 10.856], [3.602, 1.123, 5.569], [3.802, 3.12, 11.976], [8.343, 5.433, 6.256], [1.749, 6.509, 7.756], [8.1, 1.014, 10.063], [0.52, 5.051, 13.092], [5.746, 3.326, 8.477], [9.274, 0.912, 8.97], [5.041, 7.624, 9.732], [5.972, 8.356, 8.679], [3.092, 10.142, 5.066], [4.138, 3.494, 8.327], [3.018, 7.067, 18.132], [0.712, 7.102, 21.771], [0.761, 8.854, 23.726], [8.055, 0.3, 18.385], [2.127, 8.852, 22.251], [0.56, 7.461, 18.982], [10.103, 1.014, 16.782], [7.376, 1.845, 22.27], [9.579, 6.926, 20.132], [5.964, 0.1, 21.781], [0.396, 1.326, 15.023], [4.922, 5.194, 19.584], [9.968, 3.596, 23.362], [7.956, 3.417, 17.953], [8.82, 8.85, 23.791], [3.808, 3.518, 19.66], [0.2, 6.559, 16.68], [8.487, 3.595, 21.983], [10.158, 3.218, 15.069], [7.376, 5.346, 22.269], [3.562, 8.85, 23.786], [8.822, 5.349, 23.791], [2.127, 1.851, 22.248], [7.814, 1.931, 20.225], [6.509, 1.883, 18.534], [10.301, 5.074, 19.106], [10.266, 2.155, 19.347], [7.379, 8.847, 22.265], [8.794, 8.766, 20.173], [2.661, 8.887, 20.219], [6.006, 1.845, 23.742], [5.96, 3.595, 21.783], [2.126, 5.352, 22.251], [3.242, 7.102, 21.967], [8.087, 5.477, 20.235], [8.49, 7.097, 21.978], [9.966, 7.098, 23.361], [8.96, 3.687, 19.639], [5.128, 8.628, 19.77], [5.962, 7.091, 21.783], [8.82, 1.845, 23.795], [9.968, 0.099, 23.36], [6.006, 5.344, 23.742], [1.477, 5.624, 18.136], [0.71, 3.601, 21.77], [4.268, -0.074, 19.796], [6.694, 1.732, 12.641], [6.725, 3.919, 14.645], [0.763, 1.851, 23.727], [1.397, 1.564, 18.226], [8.692, 5.196, 15.689], [4.709, 3.599, 23.364], [6.005, 8.848, 23.732], [4.082, 6.944, 19.893], [2.412, 5.422, 20.15], [3.244, 0.1, 21.965], [2.443, 1.815, 20.067], [4.709, 7.098, 23.364], [1.128, 8.971, 16.426], [5.574, 9.386, 12.84], [9.327, 0.264, 19.865], [3.24, 3.604, 21.967], [0.762, 5.349, 23.728], [7.806, 2.772, 10.927], [0.715, 0.105, 21.769], [4.71, 0.098, 23.362], [5.039, 1.886, 20.028], [0.514, -0.221, 18.933], [8.493, 0.098, 21.975], [8.203, 0.002, 16.416], [3.563, 1.851, 23.778], [3.563, 5.352, 23.783], [4.723, 5.42, 15.889], [4.506, 8.975, 10.439], [1.587, 1.567, 12.008], [5.444, 3.181, 13.088], [7.212, -0.144, 13.386], [0.469, -0.361, 13.998], [6.727, 6.274, 15.225], [4.565, 0.674, 16.171], [5.493, 0.172, 18.175], [1.829, 4.842, 16.081], [10.628, 5.206, 14.985], [8.14, 3.169, 15.74], [2.072, 1.693, 16.176], [3.67, 3.882, 16.224], [4.37, 2.592, 14.806], [8.936, 8.609, 16.398], [6.864, 6.725, 13.133], [2.345, 3.667, 18.186], [10.379, 7.608, 14.434], [1.844, 8.846, 18.305], [6.585, 9.876, 15.268], [2.263, 6.226, 11.615], [6.807, 1.674, 16.481]]}, "notes_on_the_results": {"known_limit": "Where our DFT code holds a lanthanide's 4f shell in the core, it uses pslibrary's PAW files with an added f projector. That projector was set by agreement with VASP, so a repeat in VASP isn't wholly independent. "}, "run_times": ["melt and quench of 2 cells with the learned potential PET-MAD, 64 runs (167 atoms): 2,151 to 5,577 s each on 4 vCPUs (AMD EPYC, Intel Xeon).", "r²SCAN relaxation in our DFT code, 128 runs (167 atoms): 138 to 775 s each on 16 vCPUs (AMD EPYC, Intel Xeon).", "HSE06 single point in our DFT code, 4 runs (167 atoms): 468 to 963 s each on 16 vCPUs (AMD EPYC, Intel Xeon)."]}